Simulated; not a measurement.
{"formula": "KNaNdTaO5", "space_group": "P4/nmm", "property": "point defect", "of": {"defect": "Na on K's site"}, "method": {"name": "r²SCAN supercell at one k-point, searched from several starting structures in PBEsol, relaxed in VASP, given its energies by single points in our DFT code, corrected for its size, and set against HSE06's band edges", "program": "VASP 6.6.1 for the supercells' structures, with our DFT code for their energies, our DFT code for the band edges and the permittivity, and pydefect 0.10.1 for the correction", "known_error": "This sort of defect wasn't checked systematically, but donors' levels deeper than 0.1 eV were 0.4 eV from measured ones on average, and anion vacancies' 0.6 eV, and localised holes were up to 0.8 eV too deep; formation energies were 0.5 eV off for Schottky and Frenkel pairs, nearly all in halides, and a like calculation of neutral oxygen vacancies was 0.8 eV off. All those tests but the oxygen vacancies' had VASP's energies for the supercells, and not our DFT code's. The cells weren't relaxed again in our DFT code, which would usually change the energies only slightly. A capture's relaxation and emission peak are more sensitive to that."}, "notes": ["Charges from +2 to −2 were calculated, in a supercell of 72 atoms whose images lie 11.5 Å apart. There, at one mean-value k-point, away from Γ, VASP relaxed 19 defect structures with PBEsol, and then, with r²SCAN, the best at each charge that the defect held. A relaxation stops, often at its first step in the second functional, once it is predicted to gain under 4 meV more in the first or 8 meV in the second, and that gain is counted. One that runs out of steps may have up to 50 meV left. The size correction (after Kumagai and Oba) uses a static permittivity of 11.9 to 12.9 by axis.", "An electron that might trap itself beside it wasn't sought. Only the nearest neighbours are listed, so longer bonds may be left out. In such a compound of Ta, HSE06's gap may be too wide as well as too narrow, and the levels' depths err with it. The edges' error also passes into the formation energies of charged states, and of those with a shallow or localised carrier.", "The remaining notes are on the crystal's structure and ground state.", "Nd is calculated as trivalent, with its 4f electrons held in the core, so their moment and levels are left out. Its PAW file is pslibrary's, regenerated with an added f projector that was set by agreement with VASP.", "The gap in r²SCAN is usually too narrow, but the 4f levels that are left out, above all Pr's and Tb's, can really lie inside a wide gap, and make the real one narrower still.", "The ground state's values with spin–orbit coupling are our DFT code's without it, plus the changes that VASP finds in r²SCAN, since our DFT code can't add it with our PAW files that hold 4f electrons in the core."], "values": {"host_band_gap_eV": 4.97, "stable_charges": [1, 0], "transition_levels": [{"charges": "+1/0", "above_valence_band_eV": 0.98, "below_conduction_band_eV": 3.99, "kind": "hole localised at the defect"}], "formation_energy_with_fermi_level_at_valence_band_top_eV": {"+2": null, "+1": -0.42, "0": 0.56}, "formation_energy_with_fermi_level_in_mid_gap_eV": 0.56, "growth_for_these_energies": {"favours_the_defect": "most", "chemical_potentials_from_elements_at_0_K_eV": {"Na": -2.06, "K": -2.16}, "in_equilibrium_with": ["solid Na₃TaO₄ (structure by analogy)", "solid Nd₃TaO₇"]}, "opposite_growth": {"chemical_potentials_from_elements_at_0_K_eV": {"Na": -2.31, "K": -1.97}, "in_equilibrium_with": ["solid K₃TaO₄ (structure by analogy)", "solid KNd₂TaO₆ from OQMD"], "adds_to_formation_energy_eV": 0.45}, "unpaired_electrons": {"+1": 1, "0": 0}, "capture_of_a_carrier": {"charge_before": 1, "captures": "electron", "zero_phonon_line_eV": 3.99, "relaxation_energy_eV": 1.75, "mean_phonon_energy_meV": 48, "huang_rhys_factor": 36.2, "classical_barrier_to_nonradiative_capture_eV": 0.72, "emission_peak_if_radiative_eV": 2.24, "emission_width_at_300_K_eV": 0.8}}, "structure": {"origin_choice": 2, "cell": {"a": 5.742, "c": 8.246}, "sites": [["K", "2a", 0.75, 0.25, 0], ["Na", "2c", 0.25, 0.25, 0.2409], ["Nd", "2b", 0.75, 0.25, 0.5], ["Ta", "2c", 0.25, 0.25, 0.7431], ["O", "2c", 0.25, 0.25, 0.9664], ["O", "8j", 0.0201, 0.0201, 0.6726]], "relaxed_in": "r²SCAN", "starting_structure": "a calculated one from the Materials Project"}, "ground_state": {"method": "r²SCAN", "program": "our DFT code", "energy_above_hull_meV_per_atom": 0, "magnetic_order_without_4f_moments": "none"}, "notes_on_the_results": {"notes": ["Aligned by the mean electrostatic potential, HSE06's valence-band top lies 0.72 eV below r²SCAN's, and its conduction-band bottom 0.30 eV above r²SCAN's, whose gap is 3.95 eV with the supercell's settings. These values leave out spin–orbit coupling, which hardly changes the ground state's gap. The 4f electrons of Nd are held in the core, so any band edge, level or trapping that they would bring is left out. Unless it is said below, a deep level stays put while those edges move, so its depth changes by that edge's shift.", "The formation energies and levels are from single points in our DFT code with r²SCAN, at the same k-point, on the structures that VASP relaxed: the perfect cell's and the defect's at charges of +2 and 0, and also as the trapped hole distorts it. The elements' energies are our DFT code's too, as the chemical potentials are. The structures, the spins, the orbitals that decide which states count and the relaxation that follows a capture are VASP's. So are r²SCAN's own gap and band edges above, and the energy by which the perfect crystal traps a carrier, which therefore compares only roughly with the energies here. Our DFT code holds the 4f electrons of Nd in the core too, with an f projector that was set by agreement with VASP.", "At the level (+1/0) the hole is localised on a pair of O that were 2.63 Å apart. Its energy is taken from the orbital that it empties, in the distorted cell with that orbital filled, since r²SCAN would spread it out, and moves with the valence-band top from r²SCAN to HSE06.", "At a charge of 0, it has 7 O at 2.39 to 3.16 Å and 2 Na at 2.88 to 3.57 Å, where K had 12 O at 2.88 to 3.38 Å and 4 Na at 3.49 Å (of which 2 Na are now 3.83 to 3.88 Å away and 5 O are now 3.40 to 4.16 Å away), and lies 0.8 Å off the site. At a charge of +1 the defect has the localised hole. It is shared by two O, which close from 2.63 to 2.26 Å and hold 45% of its orbital each.", "At a charge of +2 it or the atoms near it can rearrange, but the best such structure that was found didn't come out stable: it has 8 O at 2.35 to 3.31 Å and 3 Na at 3.01 to 3.58 Å, where K had 12 O at 2.88 to 3.38 Å and 4 Na at 3.49 Å (of which 1 Na is now 3.77 Å away and 4 O are now 3.09 to 4.14 Å away), and lies 0.5 Å off the site, and one O atom has moved 1.8 Å towards the defect's site, and two O have formed a bond of 1.52 Å.", "At a charge of +1 the defect can capture an electron from the conduction-band bottom, which frees 3.99 eV. The atoms then move, by 5.2 amu^½ Å in mass-weighted distance, and give 1.75 eV to phonons, so the emission peaks at 2.24 eV. Of that relaxation, 0.40 eV is the correction for the cell's size, mostly for the ions' polarisation beyond it. The motion and its forces are only those within the cell. By the forces that set off that motion, the phonons' mean energy is 48 meV, and so the Huang–Rhys factor is 36. That makes the band 0.68 eV wide at half its height in the cold, and 0.80 eV at 300 K. The two states' parabolas cross 0.72 eV up, which is the classical barrier to capture without light. Any error in HSE06's gap passes into these energies. Stiff modes rule the phonons' mean energy, so the Huang–Rhys factor is a lower bound. In our tests in GaN, this method's emission peaks were 0.15 to 0.9 eV too low.", "By this method a hole also traps itself in the perfect crystal, by 0.81 eV, so no more than the rest of its depth binds it to the defect.", "O₂ is taken as no richer than at 1000 K and 1 bar, and all else is at 0 K. With the Fermi level near enough to the valence-band top its energy is below zero, so it would form until it had pushed the Fermi level back.", "With two or more holes, this defect may have a lower structure than the search found, since the atoms around it can then bond or move in more ways than were tried. So the values that this is likeliest to change aren't given, and the others are for the structures that were found."]}, "run_times": {"this_property": ["Our DFT code, r²SCAN single point (18 atoms, 36 k-points): 5 s on 4 vCPUs (AMD EPYC).", "Our DFT code, HSE06 single point (18 atoms, 32 k-points): 19 s on 16 vCPUs (AMD EPYC).", "Our DFT code, r²SCAN single point with band energies (18 atoms, 64 k-points, bands at 4 k-points): 15 s on 4 vCPUs (Intel Xeon).", "Our DFT code, r²SCAN DFPT Γ-point phonons, permittivity and Born charges with their ground state (18 atoms, 36 k-points): 2.6 min on 16 vCPUs (AMD EPYC).", "pydefect, finite-size charge corrections, 24 runs: 2 to 5 s each on 4 vCPUs, summing to 68 s.", "Our DFT code, r²SCAN single point, 4 runs (72 atoms, 1 k-point): from 12 s (charged cell) to 19 s on 16 vCPUs (Intel Xeon), summing to 62 s.", "Our DFT code, r²SCAN single point with band energies (18 atoms, 64 k-points, bands at 14 k-points): 15 s on 16 vCPUs (Intel Xeon).", "Its runs, timed or not, include those on the perfect crystal, and any on an element, but not those behind its hull of competing phases."]}}